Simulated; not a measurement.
{"property": "core-level binding energies and their shifts (XPS)", "surface": "bare amorphous InGaZnO₄", "species": "HNMe2 (dimethylamine), adsorbed whole. Its N is bonded to 1 Zn of the surface. It donates 1 hydrogen bond.", "structure_from": "r²SCAN+rVV10 in our DFT code relaxed it, after a search with a learned potential. It's the lowest structure found in which the adsorbate stays whole, and its reactions, which may lead lower, weren't searched for. In that functional it lies at -1.93 eV from the clean slab and the free adsorbate.", "slab": "The slab was cut from a glass that the learned potential PET-MAD-S 1.6 quenched from the melt, and that r²SCAN+rVV10 relaxed to zero stress. Its lower part is held, and carries three split water molecules. That potential placed the water, and annealed the slab, and r²SCAN+rVV10 then chose among several forms. Here its cell has 51 O, 12 Zn, 12 In, 12 Ga, 13 H, 2 C and N in all, on 1.16 nm², which makes 0.86 of the added species per nm². This is one patch of 1.2 nm² of one glass, whose sites differ from each other and from other patches'.", "definition": "A binding energy is the energy that takes one electron out of that atom's core shell, with the other electrons relaxed and the nuclei held, as in the main line of an X-ray photoelectron spectrum (XPS). It counts from the clean face's vacuum level, with the substrate's own lines held where they are on the clean face, as spectra are aligned in practice. A measured spectrum counts from the sample's Fermi level, and so lies several eV lower, so it's the distances between the lines here, the substrate's included, that compare with one. A shift is this line less the other, so that a positive one is a higher binding energy. Its initial-state part is the change in the depth of the shell's Kohn–Sham level without a hole, and its final-state part is the rest, which is negative where the hole is better screened. Satellites, multiplets and vibrations are left out.", "method": "Plane-wave PAW DFT in VASP 6.6.1, in r²SCAN, HSE06 and PBEsol, all on that one structure, with a cutoff of 450 eV, real-space projectors, Gaussian smearing of 0.05 eV, the Γ point, and the Coulomb kernel cut off across the vacuum. The PAW files are O, Zn, In_d, Ga_d, H, C and N_GW. Each energy is the difference of two self-consistent total energies, with and without the hole (ΔSCF). The hole is spherical and has no spin, and the rest of the core is frozen. The runs have no spin. The electron leaves the slab. Our own classical correction turns the thin slab, with a hole in every cell, into a thick solid with one hole. It treats the hole as a charge in a layered dielectric (after Komsa and Pasquarello, Phys. Rev. Lett. 110, 095505, 2013), whose permittivity is the slab's own answer to a field in r²SCAN. With a hole the bands' fillings are held, with few or no empty bands, so VASP's warnings of too few bands and of their order are expected. The energy is minimised until a step gains under 3 meV, or for at most 16 steps (twice, if those still gain over 30), in PBEsol from the ground state's orbitals, and then in each other functional from the last one's. That aims at the state which grows out of the ground state, though where the hole pulls an empty level down, electrons can drift into it. Charges are Bader's, from critic2, and count the hole's own. They're only a rough guide to a shift, since a hole makes its atom's basin swell, and the border between two atoms of one element moves easily. So a species' gain of Bader electrons overstates what the hole draws from the slab, most of all where its atom is bonded to the surface. A bond here is a distance within about 0.4 Å of the sum of two covalent radii.", "scale": "The calculation gives only differences, so each functional is made to match one measured line of each element, which no shift depends on: N 1s at 405.52 eV in NH3 gas (as given by Jana and Herbert, 2023); C 1s at 290.84 eV in CH4 gas (as given by Wang and Chong, 2025); Zn 2p3/2 at 1021.8 eV from the Fermi level in zinc (as given by the X-Ray Data Booklet), with HSE06 made to match r²SCAN on ZnMe2 gas instead; Ga 2p3/2 at 1116.4 eV from the Fermi level in gallium (as given by the X-Ray Data Booklet), with HSE06 made to match r²SCAN on GaMe3 gas instead; In 3d5/2 at 443.9 eV from the Fermi level in indium (as given by the X-Ray Data Booklet), with HSE06 made to match r²SCAN on InMe3 gas instead; O 1s at 539.9 eV in H2O gas (as given by Ozaki et al., 2016). ", "known_errors": "Our lab check was on OH, water and small molecules on oxides, half of them on TiO₂. r²SCAN missed 14 measured shifts between two lines of one element in one sample by 0.30 eV on average, or 11% of their mean size (HSE06 by 0.31 eV and PBEsol by 0.29 eV), and by 1.1 at most, and had the right sign in 14 of the 14 of 0.2 eV or more. It missed 4 distances between lines of unlike elements by 0.34 eV on average, or 0.16% (HSE06 by 0.26 eV and PBEsol by 0.53 eV), and by 0.5 at most. That met our own marks. It had no case like this one, with such a species on this sort of substrate, so these values' errors may be larger. The scale of Zn, Ga and In is set in a metallic crystal, and carries over to other materials less well. On such scales r²SCAN's binding energies of gases were off from measurements by -0.1 to +0.1 eV for Sn, -1.2 to -0.3 eV for Ti, -1.1 to -0.3 eV for Cr, +0.3 to +0.4 eV for Fe and +0.2 to +0.9 eV for Co (at most 0.3%), and no other element was tested. A distance between such a line and another element's has that error too, and shifts between like compounds should be surer. On the molecules by which we chose the PAW files, r²SCAN's shifts differed on average from those of all-electron PySCF, whose whole core relaxes, by 0.04 eV for N (1%; 8 molecules; 0.02 eV in the final-state part alone), 0.05 eV for C (1%; 10 molecules; 0.03 eV in the final-state part alone), 0.14 eV for Zn (6%; 3 molecules; 0.29 eV in the final-state part alone), 0.04 eV for Ga (2%; 4 molecules; 0.29 eV in the final-state part alone), 0.04 eV for In (2%; 3 molecules; 0.08 eV in the final-state part alone) and 0.03 eV for O (2%; 8 molecules; 0.05 eV in the final-state part alone). In tests on a few insulators and semiconductors, a line moved by 0.03 eV on average and 0.16 at most with the holes twice as far apart, at the same coverage (21 holes, in PBEsol); by 0.03 eV on average and 0.10 at most with a thicker slab (9 holes, in PBEsol); by 0.01 eV on average and 0.08 at most with a finer k-mesh (15 holes, in PBEsol); by 0.03 eV on average and 0.13 at most with a cutoff of 600 eV and exact projectors (9 holes, in r²SCAN). Between our thin slabs of one compound, the distance of the substrate's own lines from each other varies by up to about 0.4 eV (0.7 in SrTiO₃). No shift of a surface species from a free molecule was checked against measurements, and such a one also has the error of the face's vacuum level. The lines are for this coverage, and include the field of the species in the other cells. In three PBEsol tests outside metals, a quarter of the coverage moved a line by 0.14 to 0.37 eV, or 14 to 27% of the species' change to the vacuum level. A line also depends on its structure: bonds 0.02 Å shorter moved one molecule's Hf 4f by 0.22 eV.", "substrate": {"about": "Its own lines are of a hole on one atom near the clean slab's middle, which is only 5 Å under its outermost atoms, moved by their initial-state shifts to the mean of that element's atoms there.", "binding_energy_eV": {"In 3d5/2": {"r²SCAN": 450.38, "HSE06": 450.5, "PBEsol": 450.19}, "Ga 2p3/2": {"r²SCAN": 1123.01, "HSE06": 1123.15, "PBEsol": 1122.76}, "Zn 2p3/2": {"r²SCAN": 1027.16, "HSE06": 1027.3, "PBEsol": 1027.0}, "O 1s": {"r²SCAN": 536.04, "HSE06": 536.05, "PBEsol": 536.09}}, "standard_deviation_of_those_atoms'_levels_in_r²SCAN_eV": {"In": 0.25, "Ga": 0.2, "Zn": 0.23, "O": 0.27}, "electronic_permittivity_in_the_slab's_middle_in_r²SCAN": 4.2, "change_of_the_vacuum_level_from_the_clean_face's_in_r²SCAN_eV": -0.94}, "lines": [{"line": "N 1s", "atom": "N1", "which_is": "N in HNMe2, bonded to H and 2 C, and to Zn of the surface", "atoms_like_it_with_itself": 1, "bond_lengths_ang": {"H": [1.03], "C": [1.47, 1.48], "surface Zn": [2.04]}, "hydrogen_bonds": ["donated to O, 2.04 Å from the H"], "height_over_the_clean_face's_outermost_heavy_atom_ang": 0.4, "binding_energy_eV": {"r²SCAN": 406.11, "HSE06": 406.23, "PBEsol": 406.13}, "shifts": [{"from": "free HNMe2's N bonded to H and 2 C", "eV": {"r²SCAN": 1.25, "HSE06": 1.35, "PBEsol": 1.17}, "initial-state_part_in_r²SCAN_eV": 2.96, "final-state_part_in_r²SCAN_eV": -1.71}], "in_r²SCAN": {"bader_charge_without_and_with_the_hole_e": [-1.21, -1.21], "species'_gain_of_bader_electrons_with_the_hole": 0.22, "correction_for_the_hole's_images_already_included_eV": 2.9}}, {"line": "C 1s", "atom": "C2", "which_is": "C in HNMe2, bonded to 3 H and N", "atoms_like_it_with_itself": 2, "bond_lengths_ang": {"H": [1.09, 1.09, 1.09], "N": [1.48]}, "height_over_the_clean_face's_outermost_heavy_atom_ang": 1.0, "binding_energy_eV": {"r²SCAN": 292.03, "HSE06": 292.1, "PBEsol": 291.91}, "shifts": [{"from": "free HNMe2's C bonded to 3 H and N", "eV": {"r²SCAN": 0.62, "HSE06": 0.68, "PBEsol": 0.5}, "initial-state_part_in_r²SCAN_eV": 1.79, "final-state_part_in_r²SCAN_eV": -1.17}], "in_r²SCAN": {"bader_charge_without_and_with_the_hole_e": [0.26, -0.81], "species'_gain_of_bader_electrons_with_the_hole": 0.12, "range_of_the_like_atoms'_initial-state_shifts_from_this_one_eV": [0.0, 0.33], "correction_for_the_hole's_images_already_included_eV": 3.02}}, {"line": "Zn 2p3/2", "atom": "Zn3", "which_is": "surface Zn bonded to 3 O, and to N of the species", "atoms_like_it_with_itself": 1, "bond_lengths_ang": {"O": [1.91, 1.97, 2.04], "species N": [2.04]}, "height_over_the_clean_face's_outermost_heavy_atom_ang": -1.6, "binding_energy_eV": {"r²SCAN": 1027.33, "HSE06": 1027.47, "PBEsol": 1027.21}, "shifts": [{"from": "the substrate's own line", "eV": {"r²SCAN": 0.17, "HSE06": 0.17, "PBEsol": 0.21}, "initial-state_part_in_r²SCAN_eV": 0.11, "final-state_part_in_r²SCAN_eV": 0.06}], "in_r²SCAN": {"bader_charge_without_and_with_the_hole_e": [1.27, 1.86], "correction_for_the_hole's_images_already_included_eV": 2.62}}], "agreement_of_the_functionals": {"shifts_whose_sign_they_agree_on": 3, "shifts_whose_sign_they_disagree_on": 0, "their_mean_span": "0.13 eV, or 20% of the shifts' mean size"}, "clean_face's_top_atoms'_binding_energies_in_r²SCAN_eV": ["Zn bonded to 3 O, 3.0 Å deep: 1027.48", "Zn bonded to 3 O, 1.9 Å deep: 1028.13"], "structure": {"about": "In Å, with z along the outward normal. The atoms with lines are numbered, and the rest of the species and the slab's nearest atoms follow.", "cell_ang": [[10.829, 0.0, 0.0], [0.318, 10.751, 0.0], [0.0, 0.0, 24.0]], "atoms": ["N1 0.00 0.00 0.00", "C2 -0.76 1.08 0.66", "Zn3 0.10 0.49 -1.97", "C 1.29 -0.22 0.66", "H -1.72 1.21 0.16", "H -0.93 0.85 1.72", "H -0.19 2.01 0.58", "H -0.55 -0.87 0.04", "H 1.79 -1.09 0.23", "H 1.17 -0.40 1.73", "H 1.92 0.66 0.53", "O 0.41 2.33 -2.34", "O -1.77 0.27 -2.56", "O -1.73 -2.36 -0.71", "O 1.41 -0.79 -2.87", "Zn 2.37 -2.34 -1.97", "Ga -2.20 -1.46 -2.25", "O 1.19 -3.52 -1.23", "Ga -0.66 -3.54 -1.63", "Ga 0.91 -1.11 -4.65", "In 1.67 2.39 -4.08", "O 4.07 -1.65 -2.06", "O 1.01 0.67 -5.20", "Zn 3.42 0.02 -2.73", "Ga -0.69 3.78 -2.69", "O -0.94 -2.59 -3.18", "O 3.22 1.87 -2.69", "O 2.03 -6.54 -0.36", "In -2.54 1.57 -4.06"]}, "run_times": ["the ground state of a slab in VASP, in PBEsol and then r²SCAN and then HSE06, with its answer to a field (103 atoms): 1,810 s on 16 vCPUs (AMD EPYC).", "a core hole of a slab in VASP, in PBEsol and then r²SCAN and then HSE06, 3 runs (103 atoms): 1,214 to 1,415 s each on 16 vCPUs (AMD EPYC)."]}